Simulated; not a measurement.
{"series": "COOH* → CO2* + H* on Rh(211)", "what_changes": "the layer that covers the face", "about": "These values are gathered from the members' own records, and the series may have further members that aren't given here. A pair of members is compared in the methods that have both. The methods disagree on it if two put it in opposite orders, each by more than any stated margin, and it's otherwise too close to tell if one is within that margin. Signs are counted likewise. A percentage is null where the mean size is within the margin. Agreement between methods doesn't show that they're right.", "quantities": [{"quantity": "the top above the reactants, in eV", "methods_and_checks": ["Plane-wave PAW DFT. rev-vdW-DF2 made the structures and vibrations, from starts that learned potentials proposed, and r²SCAN+rVV10, optB88-vdW and RPBE are single points on those structures. optB88-vdW is close kin to rev-vdW-DF2, so their agreement shows little. RPBE has no dispersion, so it binds large fragments too weakly, to the slab and to each other. A star marks what is adsorbed. Energies are electronic, with no zero-point energy unless they say so. PET-MAD ran with D3 dispersion. A covered cell keeps its whole layer, and no barrier to getting through that is counted. Against 15 barriers of small molecules on Ru, Rh, Ir and NiAl, derived from measurements (three are those of functionals that match molecular beams, one of them RPBE), the mean absolute error was 0.41 eV (46% of the mean size) in rev-vdW-DF2, 0.50 (55%) in r²SCAN+rVV10, 0.35 (39%) in optB88-vdW and 0.16 (18%) in RPBE. On average rev-vdW-DF2 put the 7 from the gas 0.56 eV (77%) too low, the 5 splittings on the surface 0.29 eV (31%) too low and the 3 recombinations 0.28 eV (22%) too high. In rev-vdW-DF2, 29 differences between them of over 0.2 eV (0.87 on average) were 58% off, and 86% had the right sign. So rev-vdW-DF2 missed our pass mark (0.2 eV and 25%, with differences under 50% off and 85% right in sign). RPBE met it. Trends between faces are barely tested. No measured case had a halogen, a precursor or a large ligand, or was on Mo or a silicide. That check is of clean faces. Among spectators only two values were checked, water's binding among O on Ru and CO's barrier to burning among O on Rh (with 0.44 of a layer, against the measured 0.5), and the mean absolute error was 0.18 eV (20% of the mean size) in rev-vdW-DF2, 0.33 (37%) in r²SCAN+rVV10, 0.18 (21%) in optB88-vdW and 0.27 (30%) in RPBE. These are too few for a pass."], "members": [{"member": "none", "rev-vdW-DF2": 0.86, "r²SCAN+rVV10": 0.88, "optB88-vdW": 0.9, "RPBE": 1.06}, {"member": "CO*, 6 in the cell, or 5.6 a nm²", "note": "Its own record lists doubts.", "rev-vdW-DF2": 0.97, "r²SCAN+rVV10": 0.97, "optB88-vdW": 1.03, "RPBE": 1.14}], "agreement": {"margin": 0.05, "all methods but RPBE": {"on_each_member's_sign": {"agree": 2, "disagree": 0}, "on_each_pair's_order": {"agree": 1, "disagree": 0}}, "all methods": {"on_each_member's_sign": {"agree": 2, "disagree": 0}, "on_each_pair's_order": {"agree": 1, "disagree": 0}}, "r²SCAN+rVV10 against rev-vdW-DF2": {"on_each_member's_sign": {"agree": 2, "disagree": 0}, "on_each_pair's_order": {"agree": 1, "disagree": 0}, "mean_difference": 0.01, "mean_absolute_difference_as_percent_of_the_mean_size": 1.1, "mean_absolute_difference_in_changes_between_members_as_percent_of_their_mean_size": 18.2}, "optB88-vdW against rev-vdW-DF2": {"on_each_member's_sign": {"agree": 2, "disagree": 0}, "on_each_pair's_order": {"agree": 1, "disagree": 0}, "mean_difference": 0.05, "mean_absolute_difference_as_percent_of_the_mean_size": 5.5, "mean_absolute_difference_in_changes_between_members_as_percent_of_their_mean_size": 18.2}, "RPBE against rev-vdW-DF2": {"on_each_member's_sign": {"agree": 2, "disagree": 0}, "on_each_pair's_order": {"agree": 1, "disagree": 0}, "mean_difference": 0.185, "mean_absolute_difference_as_percent_of_the_mean_size": 20.2, "mean_absolute_difference_in_changes_between_members_as_percent_of_their_mean_size": 27.3}}}]}